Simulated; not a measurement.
{"formula": "MoTe2", "space_group": "P6_3/mmc", "property": "a dopant's or impurity's charge states, levels and formation energy", "of": {"defect": "S on Te's site"}, "series": ["Guests on Te's site in MoTe2 (P6_3/mmc)", "S on Te's site in different crystals"], "results": {"r²SCAN+rVV10": {"method": {"name": "r²SCAN+rVV10 supercell at one k-point, searched from several starting structures in PBEsol, corrected for its size, and set against HSE06's band edges, with the energies of the states that are stable or nearly so from a larger supercell of 114 atoms at four k-points", "program": "VASP 6.6.1 for the supercells and the alignment of the band edges, and our DFT code for the host's permittivities, gap in HSE06 and competing phases, with our own scripts for the search, the relaxations and the size correction", "known_error": "As it's run here, against 16 measured levels of s and p elements on a site (12 in Si or Ge), this method was 0.09 eV off on average, or 7% of the gap (34% at worst), where guessing mid-gap is 31% off. That passed our mark. It gave no value for 2 more. The tests of the method as it's run here weren't blind: the calculation, and our rules for which values count, were refined after results on those cases had been seen, though nothing was fitted to them. Formation energies were checked only for 8 interstitial 3d metals in Si, and were 0.43 eV (16%) from measured ones on average, and mostly too low.", "formation_energies": "They are VASP's, all shifted by under 0.01 eV, which is our DFT code's difference from it on single points at a charge of 0, each with its own elements. That is because VASP's PAW files here are lighter."}, "values": {"host_band_gap_in_HSE06_eV": 1.19, "stable_charges": [0], "transition_levels": [], "formation_energy_with_fermi_level_at_valence_band_top_eV": {"0": 0.17}, "formation_energy_with_fermi_level_in_mid_gap_eV": 0.17, "growth_for_these_energies": {"favours_the_defect": "most", "chemical_potentials_from_elements_at_0_K_eV": {"S": -1.39, "Te": -0.35}, "in_equilibrium_with": ["solid MoS₂ from the Materials Project"]}}, "bader_charges": {"method": "Bader's partition of r²SCAN+rVV10's density in our DFT code, on VASP's structures and spins, in units of e. They are usually much smaller than formal charges.", "by_the_cell's_charge": {"0": {"guest": -0.82, "atom_that_it_replaces": -0.34, "nearest_neighbours": [{"element": "Mo", "count": 3, "mean_charge": 0.81, "in_the_perfect_crystal": 0.68}]}}}, "second_code": {"method": "Our DFT code repeated the stable states in r²SCAN+rVV10 as single points on VASP's structures and spins, with its own PAW files and its own energies of the elements. It then searched each for a lower electronic state, with the spin free and the atoms held. The structures, the band edges, any change in a larger supercell and any hydrogen-like estimate are taken from the first calculation, so those aren't checked.", "formation_energy_from_the_elements_in_mid_gap": {"VASP_eV": -0.86, "dft_eV": -0.86, "difference_as_percent": -0.1}, "search_by_charge": {"0": "It found no state more than 0.05 eV lower."}}}, "HSE06": {"method": {"name": "HSE06 supercell at one k-point, with the atoms relaxed from where r²SCAN+rVV10 left them after a search in PBEsol, and corrected for its size, with r²SCAN+rVV10's changes of energy in a larger supercell of 114 atoms at four k-points", "program": "Our DFT code, after the semilocal runs in VASP 6.6.1, with our own scripts for the search, the relaxations and the size correction", "known_error": "As it's run here, against 18 measured levels of s and p elements on a site (13 in Si or Ge), this method was 0.08 eV off on average, or 9% of the gap (36% at worst), and mostly too high, where guessing mid-gap is 32% off. That passed our mark. The tests of the method as it's run here weren't blind: the calculation, and our rules for which values count, were refined after results on those cases had been seen, though nothing was fitted to them."}, "values": {"host_band_gap_eV": 1.21, "stable_charges": [0], "transition_levels": []}}, "DD-RSH-CAM": {"method": {"name": "DD-RSH-CAM supercell at one k-point, with the atoms relaxed from where r²SCAN+rVV10 left them after a search in PBEsol, and corrected for its size, with r²SCAN+rVV10's changes of energy in a larger supercell of 114 atoms at four k-points", "program": "Our DFT code, after the semilocal runs in VASP 6.6.1, with our own scripts for the search, the relaxations and the size correction", "known_error": "As it's run here, against 16 measured levels of s and p elements on a site (13 in Si or Ge), this method was 0.10 eV off on average, or 10% of the gap (42% at worst), and mostly too high, where guessing mid-gap is 31% off. That passed our mark. It gave no value for 2 more. The tests of the method as it's run here weren't blind: the calculation, and our rules for which values count, were refined after results on those cases had been seen, though nothing was fitted to them."}, "values": {"host_band_gap_eV": 1.14, "stable_charges": [0], "transition_levels": []}}}, "agreement": "The functionals r²SCAN+rVV10, HSE06 and DD-RSH-CAM agree that this defect stays neutral, with no donor or acceptor level. These results aren't independent: the hybrids start from r²SCAN+rVV10's structures and spins, or from each other's, and try no other charge, and r²SCAN+rVV10 takes HSE06's band edges.", "formation_energy_from_the_elements_in_mid_gap": {"about": "The guest comes from its element at 0 K, and any atom that it replaces returns to its own, so no compound limits their chemical potentials. The Fermi level is in the middle of HSE06's gap, and each method has its own lowest charge there. The elements have r²SCAN's structures and magnetic orders in each method, but for weak moments and moves worth under 0.05 eV, and any change that r²SCAN found in a larger supercell is added in each. Unless it's noted otherwise, the r²SCAN and rev-vdW-DF2 values are VASP's, shifted by our DFT code's difference from it on single points in r²SCAN. The HSE06 value comes from the same code and supercells as its levels, with no dispersion forces. The rev-vdW-DF2 value comes from single points in VASP on r²SCAN's structures and spins, at each charge within 0.5 eV of the lowest in r²SCAN. HSE06's and rev-vdW-DF2's formation energies haven't been checked against measurements.", "r²SCAN+rVV10": {"program": "VASP, shifted towards our DFT code", "charge": 0, "energy_eV": -0.86}, "HSE06": {"program": "our DFT code", "charge": 0, "energy_eV": -0.73, "by_charge_with_fermi_level_at_valence_band_top_eV": {"0": -0.73}}, "rev-vdW-DF2": {"program": "VASP, shifted towards our DFT code", "charge": 0, "energy_eV": -0.84}, "agreement": {"on_the_sign": "they agree", "spread_eV": 0.13, "spread_as_percent_of_the_mean_size": 16}}, "explaining_quantities": {"about": "These are for the first supercell, and the charges that came out stable, except those whose energy is only an estimate. Each functional relaxes from the last one's structure, and stops once it's predicted to gain under 8 meV more (16 in r²SCAN, after its first step), so distances may be a few hundredths of an Å off its own minimum, or still the last one's. One k-point can split bonds that should be equal, by as much as 6% for a soft centre in a narrow gap, and so a splitting of that size doesn't show a real distortion. A guest's move off its site may be false too. Orbitals are Kohn–Sham ones at the supercell's one k-point, which misses the band edges, and count from that functional's own valence-band top with no correction for the cell's charge, so they aren't transition levels. The nearest atoms needn't all be bonded.", "host_band_edges_on_r²SCAN+rVV10's_structure_with_the_mean_potentials_aligned": {"r²SCAN+rVV10": {"valence_band_top_eV": 0.0, "conduction_band_bottom_eV": 0.86}, "HSE06": {"valence_band_top_eV": -0.25, "conduction_band_bottom_eV": 0.94}}, "host_static_permittivity_in_r²SCAN_principal_values": [8.9, 20.4, 20.4], "r²SCAN+rVV10": {"moments_and_shares": "within VASP's atomic spheres", "nearest_atoms_of_the_replaced_atom_Å": {"Mo": [2.71, 2.72, 2.72]}, "by_charge": {"0": {"no_atom_moved_in_this_functional": true, "nearest_atoms_Å": {"Mo": [2.41, 2.41, 2.41]}, "guest_off_its_site_Å": 0.38, "largest_move_of_a_host_atom_Å": 0.11, "the_cell's_moment_μB": 0, "highest_filled_orbital": {"eV": -0.1, "percent_on_the_guest": 2}, "lowest_empty_orbital": {"eV": 1.09, "percent_on_the_guest": 0}}}}, "HSE06": {"moments_and_shares": "Hirshfeld's and Voronoi's, in our DFT code", "nearest_atoms_of_the_replaced_atom_Å": {"Mo": [2.7, 2.71, 2.71]}, "by_charge": {"0": {"no_atom_moved_in_this_functional": true, "nearest_atoms_Å": {"Mo": [2.4, 2.4, 2.4]}, "guest_off_its_site_Å": 0.38, "largest_move_of_a_host_atom_Å": 0.11, "the_cell's_moment_μB": 0, "highest_filled_orbital": {"eV": -0.12, "percent_on_the_guest": 3}, "lowest_empty_orbital": {"eV": 1.45, "percent_on_the_guest": 1}}}}, "DD-RSH-CAM": {"moments_and_shares": "Hirshfeld's and Voronoi's, in our DFT code", "nearest_atoms_of_the_replaced_atom_Å": {"Mo": [2.7, 2.71, 2.71]}, "by_charge": {"0": {"no_atom_moved_in_this_functional": true, "nearest_atoms_Å": {"Mo": [2.4, 2.4, 2.4]}, "guest_off_its_site_Å": 0.38, "largest_move_of_a_host_atom_Å": 0.11, "the_cell's_moment_μB": 0, "highest_filled_orbital": {"eV": -0.1, "percent_on_the_guest": 3}, "lowest_empty_orbital": {"eV": 1.4, "percent_on_the_guest": 1}}}}}, "structure": {"host": {"relaxed_in": "r²SCAN+rVV10", "relaxed_by": "our DFT code", "cell": {"a": 3.542, "c": 14.181}, "sites": [["Mo", "2c", "1/3", "2/3", 0.25], ["Te", "4f", "1/3", "2/3", 0.6235]], "starting_structure": "a measured one from the Crystallography Open Database"}, "defect_in_r²SCAN+rVV10": {"supercell_vectors_Å": [[10.627, 0.0, 0.0], [5.313, 9.203, 0.0], [0.0, 0.0, 14.181]], "the_16_nearest_atoms_from_the_guest_by_charge_Å": {"0": [["Mo", -1.69, -0.98, 1.41], ["Mo", 1.7, -0.96, 1.41], ["Mo", 0.01, 1.96, 1.41], ["Te", 0.0, 0.0, 3.31], ["Te", 1.76, -3.02, -0.39], ["Te", -1.74, 3.03, -0.39], ["Te", -1.75, -3.03, -0.39], ["Te", -3.5, 0.0, -0.39], ["Te", 1.75, 3.04, -0.39], ["Te", 3.51, 0.0, -0.39], ["Mo", 0.01, -4.08, 1.39], ["Mo", -3.53, 2.05, 1.39], ["Mo", 3.55, 2.05, 1.39], ["Te", -1.75, -1.01, -3.89], ["Te", 0.01, 2.04, -3.89], ["Te", 1.78, -1.01, -3.89]]}}}, "notes": {"on all the methods": ["Charges from +2 to −2 were calculated, in a supercell of 54 atoms whose images lie 10.6 Å apart. There, at one mean-value k-point, away from Γ, VASP relaxed 21 defect structures with PBEsol, and then, with r²SCAN+rVV10, the best at each charge that the defect held. A relaxation stops, often at its first step in the second functional, once it is predicted to gain under 4 meV more in the first or 8 meV in the second (16 after its first step), and that gain is counted. One that runs out of steps may have up to 50 meV left. The size correction (after Kumagai and Oba) uses a static permittivity of 9 to 20 by axis. That correction takes the crystal as uniform, and served for the search's comparisons of sites, structures and spins in PBEsol and r²SCAN+rVV10, and for relaxation energies. For the formation energies and levels it was then replaced, in each functional and supercell, by a like correction for a Gaussian charge in a stack of dielectric slabs, one for each layer, with 0.5 Å of vacuum between them and the same overall permittivities. That includes a dipole across the nearest gap between layers, whose size was matched to the far atoms' potentials. None of the tests against measurements used the slabs. Of the structures in PBEsol, 4 began from random distortions, at a charge of 0. Where PBEsol left other forms near the best there, the lowest few were relaxed in r²SCAN+rVV10 too. That stage found no clearly lower state that is counted.", "Each layer's mean position in its plane was held, since in a supercell one defect can make whole layers slide, as it couldn't in a large crystal.", "An electron that might trap itself beside it wasn't sought.", "Only the nearest neighbours are listed, so longer bonds may be left out.", "Every value leaves out spin–orbit coupling, which in r²SCAN+rVV10 hardly changes the host's gap.", "The host was relaxed with its symmetry kept. On a coarser k-mesh that both codes took, VASP's gap with the supercell's PAW files differs from our DFT code's in HSE06 by −0.004 eV (−0.3%), and in DD-RSH-CAM by +0.008 eV (+0.7%).", "DD-RSH-CAM's share of exact exchange comes from the electronic permittivity in r²SCAN, and wasn't made self-consistent. Fitted to the screening in the random-phase approximation on r²SCAN's bands, its inverse range is 1.32 Å⁻¹.", "The search can still miss a lower structure. In 91 settled defects of a random sample, twelve further random starting structures at each charge that they held lowered the least energy at some Fermi level by over 0.1 eV in 11, in r²SCAN's first supercell. The median of those falls was 0.4 eV (17% of the gap), and the largest 1.9 eV. Counting unstable charges too, 27 of 424 states fell by over 0.1 eV. This record's values include no such further random structures.", "To scale any error here, 0.1 eV is 8.4% of this crystal's gap in HSE06. The tests and other runs of ours that the methods' notes cite mostly used earlier builds of the programs."], "on r²SCAN+rVV10": ["Aligned by the mean electrostatic potential, HSE06's valence-band top lies 0.25 eV below r²SCAN+rVV10's, and its conduction-band bottom 0.08 eV above r²SCAN+rVV10's, whose gap is 0.86 eV with the supercell's settings. Unless it is said below, a deep level stays put while those edges move, so its depth changes by that edge's shift.", "With r²SCAN+rVV10, VASP also relaxed the states that are stable or nearly so in a larger supercell, of 114 atoms whose images lie 15.4 Å apart, and corrected them likewise. That changed their energies by −0.02 eV at 0. In that cell they and the perfect crystal were last relaxed with four k-points in place of one, which by itself changed their energies by up to 0.01 eV. The results include those changes, while the structures are the first cell's. Any other charge takes the change of the nearest one that was repeated. Counting from the valence-band top, the first cell alone gave no level in the gap.", "The defect is neutral at every Fermi level, with no level in the gap.", "At a charge of 0, it has 3 Mo at 2.41 Å, where Te had 3 Mo at 2.72 Å, and lies 0.4 Å off the site.", "The chemical potentials rest on energies at 0 K in r²SCAN+rVV10, by our DFT code, of the elements, the host and any competing phases, each relaxed within its symmetry and searched for lower magnetic states in small cells. Those phases were picked from lists of known and predicted crystals by earlier calculations and learned potentials' estimates, so one may have been missed. Unmeasured cells that seem to be only the host with a little of the guest weren't counted.", "The formation energy depends only on the difference between the two chemical potentials, and other pairs may give the same."], "on HSE06": ["Our DFT code then relaxed the perfect cell and one of the defect's structures in HSE06, on the same lattice but without dispersion forces. The perfect cell's atoms moved by up to 0.02 Å, which gained 0.13 eV, and the defect's structures were given the same moves beforehand. The valence-band top and the gap of 1.21 eV are HSE06's by our DFT code for the crystal's own cell, whose atoms were relaxed likewise, but on a k-mesh and with its symmetry kept. That widened the gap by 0.02 eV.", "At each structure's end our DFT code searched for a lower electronic state, with the net spin free. The atoms were held in that search, so it can miss a state that is lower only once they have moved. For the states that count it found none more than 0.03 eV lower.", "With r²SCAN+rVV10, VASP also relaxed the states that are stable or nearly so in a larger supercell, of 114 atoms whose images lie 15.4 Å apart, and corrected them likewise. That changed their energies by −0.02 eV at 0. In that cell they and the perfect crystal were last relaxed with four k-points in place of one, which by itself changed their energies by up to 0.01 eV. HSE06 wasn't run in that cell, and its energies at those charges are given the same changes. Any other charge takes the change of the nearest one that was repeated.", "The defect is neutral at every Fermi level, with no level found in the gap. No positive state was found to be stable in the gap. No negative state was found to be stable in the gap.", "Counting from the valence-band top, the study from r²SCAN+rVV10's energies, in HSE06's gap of 1.19 eV on r²SCAN's structure, has no level in the gap.", "At a charge of 0, it has 3 Mo at 2.40 Å, where Te had 3 Mo at 2.71 Å, and lies 0.4 Å off the site.", "The defect's own relaxation in HSE06 gained 0.00 eV at 0."], "on DD-RSH-CAM": ["Our DFT code then relaxed the perfect cell and one of the defect's structures in DD-RSH-CAM, on the same lattice but without dispersion forces. The perfect cell's atoms moved by up to 0.02 Å, which gained 0.09 eV, and the defect's structures were given the same moves beforehand. The valence-band top and the gap of 1.14 eV are DD-RSH-CAM's by our DFT code for the crystal's own cell, whose atoms were relaxed likewise, but on a k-mesh and with its symmetry kept. That widened the gap by 0.01 eV. DD-RSH-CAM's share of exact exchange falls from 100% at short range to 6% at long range, which is the inverse of the crystal's electronic permittivity, and is half way between at 0.4 Å. Where a band edge is made of d levels whose shell isn't full, DD-RSH-CAM's gap can be far too wide: by 1 to 3 eV in the monoxides from MnO to NiO (Liu et al., 2020, J. Phys.: Condens. Matter 32, 015502). In our tests it is 0.7 eV too wide in TiO₂, whose shell is empty, and in LiCoO₂, whose cobalt has no moment, it is 6.5 eV where HSE06 gives 4.2.", "At each structure's end our DFT code searched for a lower electronic state, with the net spin free. The atoms were held in that search, so it can miss a state that is lower only once they have moved. For the states that count it found none more than 0.03 eV lower.", "With r²SCAN+rVV10, VASP also relaxed the states that are stable or nearly so in a larger supercell, of 114 atoms whose images lie 15.4 Å apart, and corrected them likewise. That changed their energies by −0.02 eV at 0. In that cell they and the perfect crystal were last relaxed with four k-points in place of one, which by itself changed their energies by up to 0.01 eV. DD-RSH-CAM wasn't run in that cell, and its energies at those charges are given the same changes. Any other charge takes the change of the nearest one that was repeated.", "The defect is neutral at every Fermi level, with no level found in the gap. No positive state was found to be stable in the gap. No negative state was found to be stable in the gap.", "Counting from the valence-band top, the study from r²SCAN+rVV10's energies, in HSE06's gap of 1.2 eV, has no level in the gap.", "At a charge of 0, it has 3 Mo at 2.40 Å, where Te had 3 Mo at 2.71 Å, and lies 0.4 Å off the site.", "The defect's own relaxation in DD-RSH-CAM gained 0.00 eV at 0."]}, "run_times": ["HSE06 single point, with a search for lower states, in our DFT code (54 atoms): 388 s on 8 vCPUs (AMD EPYC).", "HSE06 relaxation, with a search for lower states, in our DFT code, 2 runs (54 atoms): 198 to 871 s each on 8 vCPUs (AMD EPYC, Intel Xeon).", "HSE06 band edges of the host in our DFT code (6 atoms): 5 s on 16 vCPUs (AMD EPYC).", "HSE06 relaxation of the host's own cell in our DFT code (6 atoms): 12 s on 8 vCPUs (AMD EPYC).", "HSE06 band edges of the host in our DFT code (6 atoms): 23 s on 8 vCPUs (Intel Xeon).", "DD-RSH-CAM single point, with a search for lower states, in our DFT code (54 atoms): 519 s on 8 vCPUs (AMD EPYC).", "DD-RSH-CAM relaxation, with a search for lower states, in our DFT code, 2 runs (54 atoms): 305 to 1,013 s each on 8 vCPUs (AMD EPYC).", "DD-RSH-CAM band edges of the host in our DFT code (6 atoms): 8 s on 16 vCPUs (AMD EPYC).", "DD-RSH-CAM relaxation of the host's own cell in our DFT code (6 atoms): 12 s on 8 vCPUs (AMD EPYC).", "DD-RSH-CAM band edges of the host in our DFT code (6 atoms): 22 s on 8 vCPUs (Intel Xeon).", "HSE06 single point of a reference in our DFT code, 2 runs (3 to 32 atoms): 22 to 44 s each on 8 vCPUs (AMD EPYC).", "r²SCAN+rVV10 single point, with a search for lower states, in our DFT code, 2 runs (54 atoms): 200 to 219 s each on 8 vCPUs (AMD EPYC).", "r²SCAN+rVV10 single point of a reference in our DFT code, 2 runs (3 to 32 atoms): 9 to 18 s each on 8 vCPUs (Intel Xeon)."]}